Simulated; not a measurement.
{"formula": "Ti4PtZn3", "space_group": "Pmma", "property": "electric field gradients and quadrupole couplings", "method": {"name": "r²SCAN", "program": "dft", "known_error": "These runs use the DFT code's usual PAW data, as the ground state did."}, "notes": ["The gradients are for atoms at rest. Vzz is the tensor's principal value of largest size. A coupling is the size of eQVzz/h, for the isotope's tabulated quadrupole moment Q (Stone, IAEA, INDC(NDS)-0833, 2021). A site's number counts its element's sites in the structure's order.", "Spin–orbit coupling is left out, which can move the gradients at and beside Pt. In our tests it moved some heavy elements' by next to nothing, and Bi's in Bi₂Se₃ by over half.", "We haven't compared a gradient at Pt with measurement, so the known error doesn't cover it.", "The gradients are those of the magnetic state, whose order, uneven filling of the orbitals or slight distortion can give a site a gradient or an asymmetry that the structure's symmetry forbids. Where it makes a site's atoms differ, the largest is given. An NQR line leaves out the hyperfine field of that order, which would split it.", "The remaining notes are on the crystal's structure and ground state.", "r²SCAN can give a metal moments that are too large, or that the real one lacks, and can choose the wrong order."], "caution": "Some of these results are doubtful; see the notes after them.", "values": {"sites": {"Ti1": {"Vzz_1e21_V_per_m2": 2.51, "asymmetry": 0.01, "isotope": "49Ti", "quadrupole_coupling_size_MHz": 15.0, "highest_NQR_line_MHz": 3.22}, "Ti2": {"Vzz_1e21_V_per_m2": 2.53, "asymmetry": 0.34, "isotope": "49Ti", "quadrupole_coupling_size_MHz": 15.1, "highest_NQR_line_MHz": 3.2}, "Pt": {"Vzz_1e21_V_per_m2": -13.4, "asymmetry": 0.57, "Vzz_axis": "at 42° to its shortest bond (to Ti)"}, "Zn1": {"Vzz_1e21_V_per_m2": -4.11, "asymmetry": 0.12, "isotope": "67Zn", "quadrupole_coupling_size_MHz": 12.1, "highest_NQR_line_MHz": 3.62}, "Zn2": {"Vzz_1e21_V_per_m2": -1.96, "asymmetry": 0.77, "isotope": "67Zn", "quadrupole_coupling_size_MHz": 5.77, "highest_NQR_line_MHz": 1.59}, "Zn3": {"Vzz_1e21_V_per_m2": -2.37, "asymmetry": 0.84, "isotope": "67Zn", "quadrupole_coupling_size_MHz": 7.0, "highest_NQR_line_MHz": 1.9}}}, "structure": {"cell": {"a": 9.012, "b": 5.734, "c": 4.763}, "sites": [["Ti", "4g", 0, 0.2506, 0], ["Ti", "4k", 0.25, 0.2515, 0.3514], ["Pt", "2c", 0, 0, 0.5], ["Zn", "2d", 0, 0.5, 0.5], ["Zn", "2e", 0.25, 0, 0.8389], ["Zn", "2f", 0.25, 0.5, 0.8482]], "relaxed_in": "r²SCAN", "starting_structure": "a calculated one from the Alexandria database"}, "ground_state": {"method": "r²SCAN", "program": "dft", "energy_above_hull_meV_per_atom": 55, "magnetic_order": "antiferromagnetic"}, "notes_on_the_results": {"notes": ["By Löwdin's projections in the DFT code, Pt's d orbitals hold 8.98 electrons, and dxy + dx²−y² − (dxz + dyz)/2 − dz² is +0.05, with z along the axis of Vzz. These counts move charge from anions to cations, so they compare only between sites with like neighbours, and to about 0.03 electron. A positive imbalance makes Vzz more positive, but uneven p orbitals, which aren't counted, often outweigh it.", "The gradient at Pt is what is left of large parts that cancel.", "At Ti1, Ti2, Zn1, Zn2 and Zn3, a coarser mesh of k-points may change the gradient by up to a quarter, or by 0.04 × 10²¹ V/m² where it is small.", "Where the asymmetry is near 1, Vzz's sign and axis say little."]}, "run_times": {"this_property": ["r²SCAN single point with electric field gradients (32 atoms, 224 k-points, spin-polarised): 5.4 min on 16 vCPUs (Intel Xeon).", "r²SCAN single point with electric field gradients on a coarser k-mesh as a check (32 atoms, 120 k-points, spin-polarised): 2.5 min on 16 vCPUs (Intel Xeon).", "r²SCAN single point (32 atoms, 192 k-points, spin-polarised): 2.5 min on 16 vCPUs (Intel Xeon).", "Together these used 2.8 vCPU-hours."]}}